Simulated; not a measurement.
{"formula": "Sc2Sn3Bi", "space_group": "I4_1/amd", "property": "plasma frequency and Fermi velocity", "method": {"name": "r²SCAN", "program": "The DFT code and BoltzTraP2 26.3.1", "known_error": "In our tests on 28 metals, its plasma frequencies missed the measured ones by 13% in the median and were mostly too high, most of all in the magnets Fe and FeSn, at 1.7 and 2.6 times the measured."}, "notes": ["BoltzTraP2 interpolated the bands from 8514 irreducible k-points. The sums over the Fermi surface are at 300 K, without spin–orbit coupling. The plasma frequency is Drude's, unscreened. All electrons are taken to have one mean free path λ, which isn't calculated. Correlations that make electrons heavier are left out.", "The remaining notes are on the crystal's structure and ground state.", "r²SCAN puts grey tin, the reference for Sn, about 0.1 eV per atom too far below white tin, the metal (against the real difference in Mehl et al., arXiv:2010.07168). So a metal's formation energy can be about 0.1 eV too high for each Sn atom, as our fit to measured intermetallics also finds, with a wide scatter. That changes its energy above the hull only where elemental Sn is a competing phase."], "values": {"plasma_frequency_eV": 3.99, "rms_fermi_velocity_1e5_m_per_s": 5.93, "resistivity_times_mean_free_path_1e-16_ohm_m2": 19.8, "lowest_plasma_frequency_eV": 2.61, "highest_plasma_frequency_eV": 4.53, "resistivity_times_mean_free_path_along_best_axis_1e-16_ohm_m2": 15.8, "resistivity_times_mean_free_path_along_worst_axis_1e-16_ohm_m2": 39.8}, "structure": {"origin_choice": 2, "cell": {"a": 4.315, "c": 31.816}, "sites": [["Sc", "8e", 0, 0.25, 0.2008], ["Sn", "4a", 0, 0.75, 0.125], ["Sn", "8e", 0, 0.25, 0.0315], ["Bi", "4b", 0, 0.25, 0.375]], "relaxed_in": "r²SCAN", "starting_structure": "a calculated one, made by putting other elements into a structure from the Materials Project or the Crystallography Open Database and relaxing it with the learned potential PET-OMat"}, "ground_state": {"method": "r²SCAN", "program": "dft", "energy_above_hull_meV_per_atom": 82, "magnetic_order": "none"}, "notes_on_the_results": {"notes": ["The plasma frequency is 4.53 eV in the ab plane and 2.61 along c, with a root mean square of 3.99. On their own k-mesh, these sums have 0.43 states per eV and atom at the Fermi level.", "The resistivity times λ is 15.8 × 10⁻¹⁶ Ω m² in the ab plane and 39.8 along c, with a harmonic mean of 19.8."]}, "run_times": {"this_property": ["r²SCAN single point with band energies, 18 runs (12 atoms, 243 k-points): from 9 s (bands at 35 k-points) to 75 s (bands at 1,702 k-points) on 16 vCPUs (AMD EPYC), summing to 12 min.", "BoltzTraP2, band interpolation and Boltzmann transport, 6 runs (12 atoms, 7 bands): from 3 s (35 irreducible k-points) to 76 s (3,139 irreducible k-points) on 4 vCPUs (AMD EPYC), summing to 1.8 min.", "BoltzTraP2, band interpolation and Boltzmann transport (12 atoms, 7 bands, 8,514 irreducible k-points): 7.6 min on 32 vCPUs (AMD EPYC).", "Together these used 7.4 vCPU-hours."]}}